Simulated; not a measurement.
{"formula": "Sr2CuZnO2Se2", "space_group": "P3m1", "property": "dielectric response", "method": {"name": "PBEsol+U (U = 7 eV on Cu) perturbation theory, at 0 K", "program": "dft", "known_error": "In our tests of PBEsol on magnetic insulators, nearly all with a U, the electronic permittivity was typically 17% above the measured one (17 crystals, whose mean errors ran from 5 to 40%), and the static one typically 15% off, mostly too high, and at worst by about 43% (19, many measured at room temperature)."}, "notes": ["HSE06, or a U, can also open a gap in a crystal that is really a metal, and an insulator's response then doesn't apply to it.", "The remaining notes are on the crystal's structure and ground state.", "r²SCAN binds monovalent Cu in oxides too weakly against divalent Cu and the metal, by about 0.1 eV for each Cu atom in our test against measurement. So it makes Cu₂O unstable against CuO and Cu, though the real one is stable."], "caution": "Some of these results are doubtful; see the notes after them.", "structure": {"cell": {"a": 4.001, "c": 11.68}, "sites": [["Sr", "1a", 0, 0, 0], ["Sr", "1b", "1/3", "2/3", 0.4915], ["Cu", "1c", "2/3", "1/3", 0.219], ["Zn", "1c", "2/3", "1/3", 0.7139], ["O", "1c", "2/3", "1/3", 0.057], ["O", "1c", "2/3", "1/3", 0.5519], ["Se", "1a", 0, 0, 0.2851], ["Se", "1b", "1/3", "2/3", 0.7942]], "relaxed_in": "r²SCAN", "starting_structure": "a calculated one from the Open Quantum Materials Database"}, "values": {"static_permittivity": null, "electronic_permittivity": null, "ionic_permittivity": null, "refractive_index": null, "principal_refractive_indices": null, "birefringence": null, "reflectance_below_the_gap": null, "electronic_polarisability_Å3_per_formula_unit": null, "static_permittivity_tensor": null, "electronic_permittivity_tensor": null, "born_charges_e": null, "infrared_active_frequencies_cm-1": null, "permittivity_that_each_adds": null, "other_optical_frequencies_cm-1": null, "highest_polar_longitudinal_frequency_cm-1": null}, "ground_state": {"method": "r²SCAN", "program": "dft", "energy_above_hull_meV_per_atom": 53, "magnetic_order": "ferromagnetic", "kind_of_order_is_decided_in_this_method": false}, "notes_on_the_results": {"notes": ["No permittivity is given. In r²SCAN the gap is under 0.3 eV, so the crystal was relaxed again in PBEsol+U, with a U of 7 eV on Cu. These results are for that crystal, and the structure that is given is the one from which it began. The new cell is 2.2% smaller. In PBEsol+U the crystal has no gap, so it screens a steady field completely.", "The crystal has no gap in r²SCAN, and a separate run found one of 0.19 eV in HSE06.", "The remaining notes are on the crystal's structure and ground state.", "The magnetic order is undecided, since the lowest states are too close to rank with confidence. DFT often gives a metal weak moments that the real one lacks, so this one's may not be real."]}, "run_times": {"this_property": ["PBEsol+U single point, 2 runs (8 atoms): 15 s (72 k-points, spin-polarised) and 31 s (735 k-points) on 4 vCPUs (Intel Xeon).", "PBEsol+U relaxation (8 atoms, 243 k-points, 6 steps): 32 s on 4 vCPUs (Intel Xeon).", "PBEsol+U single point with band energies (8 atoms, 735 k-points, bands at 206 k-points): 64 s on 4 vCPUs (Intel Xeon).", "Together these used 9.5 vCPU-minutes."]}}